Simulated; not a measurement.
{"formula": "SrPdCu2Ga", "space_group": "Imm2", "property": "Bader charges", "method": {"name": "r²SCAN, with Bader's analysis of the density", "program": "our DFT code", "known_error": "In our tests on over 100 crystals, our DFT code's and VASP's mean charges of an element differed by 0.01 e in the median, and by about 0.3 e at most, in perchlorates, where our DFT code's match a calculation with all the electrons."}, "notes": ["A Bader charge is not an oxidation state: in a salt it's usually smaller, and in an alloy it also counts how the atoms share the space.", "Our own script averages the atoms' charges, and gives any maximum of the density on a bond between two like atoms of a non-metal or metalloid to those atoms.", "Electrons between the atoms, as in an electride, count as an atom's unless the density has a maximum there."], "values": {"mean_charges_e": {"Sr": 1.4, "Pd": -0.78, "Cu": -0.3, "Ga": -0.03}, "mean_basin_volumes_Å3": {"Sr": 18.2, "Pd": 22.1, "Cu": 17.4, "Ga": 18.3}}, "structure": {"cell": {"a": 4.338, "b": 4.401, "c": 9.798}, "sites": [["Sr", "2a", 0, 0, 0], ["Pd", "2b", 0, 0.5, 0.2532], ["Cu", "2a", 0, 0, 0.381], ["Cu", "2b", 0, 0.5, 0.7502], ["Ga", "2a", 0, 0, 0.6315]], "relaxed_in": "r²SCAN", "starting_structure": "a calculated one from the Alexandria database"}, "ground_state": {"method": "r²SCAN", "program": "our DFT code", "energy_above_hull_meV_per_atom": 116, "magnetic_order": "none"}, "run_times": {"this_property": ["Our DFT code, r²SCAN single point with Bader charges (5 atoms, 972 k-points): 38 s on 4 vCPUs (Intel Xeon)."]}}